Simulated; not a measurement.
{"subject": "InGaZnO₄ with Ce on 25% of the In sites (3.1×10²¹ cm⁻³)", "series": ["Dopants on 25% of the In sites of InGaZnO₄ (3.1×10²¹ cm⁻³)", "Ce on In in InGaZnO₄"], "host": {"name": "InGaZnO₄", "space_group": "R3m", "conventional_vectors_ang": {"a": [-1.655, 2.867, 0.0], "b": [3.311, 0.0, 0.0], "c": [0.0, 0.0, -25.765]}, "about": "Its lattice was relaxed beforehand in our DFT code, with r²SCAN. It's a crystal with its Ga and Zn in separate layers. Real IGZO has those mixed, and in transistors is mostly amorphous.", "conduction_edge_at": "Γ", "valence_edge_at": "0.33 of the way from Γ to Z"}, "cell": {"about": "One neutral dopant in a periodic cell with the undoped lattice, so the dopants form an ordered array, all of them substitutional, with no pairs, clusters or compensating defects. It doesn't show whether so much can be dissolved, or how much of it would be active in a real sample. In particular, one neutral dopant can't form a negative DX centre by taking another's electron.", "formula": "Zn4In3Ga4O16Ce", "nearest_dopants_apart_ang": 6.6, "vectors_ang": [[-3.311, 5.734, 0.0], [6.621, 0.0, 0.0], [0.0, -3.823, -8.588]]}, "structure": {"method": "r²SCAN in VASP 6.6.1 (our patched build), on a k-mesh of 4×4×4, shifted off Γ, with our own optimiser. PBEsol first relaxed 6 starts with no symmetry in a cell of 63 atoms: the dopant on its site, with its neighbours moved out or in, with a bond broken in either of two ways, and shaken. r²SCAN then relaxed the lowest few there, each with the symmetry that it nearly had, and the best once more with no symmetry and a bond stretched. The lowest, and up to three others that might be lower at this concentration, were then relaxed in this cell. A form with less symmetry is taken only if it's lower by about 0.03 eV. In r²SCAN, a dopant whose valence differs from the replaced atom's began with a moment, and unless one is given lost it, or was lower without it. A hybrid's own relaxation, which wasn't run, might trap a carrier that this leaves free.", "site": "In site, beside 6 O", "point_group": "3m", "keeps_the_site's_symmetry": true, "dopant's_move_ang": 0.04, "bonds_ang": ["O 2.319", "O 2.319", "O 2.319", "O 2.319", "O 2.319", "O 2.319"], "moment_bohr_magnetons": 0.8, "the_replaced_atom's_bonds_ang": ["O 2.185", "O 2.185", "O 2.185", "O 2.191", "O 2.191", "O 2.191"], "atoms_near_the_dopant_ang": ["Ce 0.000 0.000 0.000", "O 1.781 -1.028 -1.072", "O -1.781 -1.028 -1.072", "O 0.000 -2.013 1.151", "O 0.000 2.056 -1.072", "O 1.744 1.007 1.151", "O -1.744 1.007 1.151", "O 0.000 0.000 -2.825"]}, "lattice_strain": {"method": "r²SCAN in VASP 6.6.1 (our patched build): the doped cell's stress, less the undoped cell's and corrected for the plane waves' cutoff and the forces left on its atoms, over the host's stiffness. This is the strain that would free the cell, to first order, averaged over the dopant's orientations. It includes the free carriers' own effect. The bands below are at the undoped lattice, and the gap's further change is the undoped host's under this strain, in r²SCAN.", "known_error": "Against measured lattices, for 17 dopants in Si, Ge, diamond, GaAs, GaSb and two oxides, the median error in the strain over the dopants' density was 0.25 Å³, or 9%, with every sign right, which passed our check. In those oxides, Nb's in SrTiO₃ was 1% too large, and Sn's in In₂O₃ 37% too small. It has no layered host. ", "mean_linear_strain_percent": 1.026, "by_axis_percent": {"across c": 1.634, "along c": -0.191}, "linear_strain_over_the_dopants'_density_ang3": 3.34, "gap's_further_change_eV": -0.088}, "bands": {"method": "Each method is a self-consistent run in VASP 6.6.1 (our patched build) on the structure above, with a Gaussian smearing of 0.08 eV and no spin–orbit coupling. Our own script unfolds its orbitals by projecting them on the host's Bloch states. A doped cell's band edge is where most of the weight of the host's edge state has gone, so the dopant's own states may lie in the gap beyond it. Where the dopant splits degenerate states, an edge or valley is the mean of those that fold onto one k-point of the cell. Changes are from the same cell with no dopant, and an edge's own shift is against the mean potential at the cores of the host's atoms beyond the dopant's neighbours. A share on an atom is that of the weight within all the atoms' spheres. Carriers count as free where over half of their orbital (or 35%, if that gives a whole number of them) lies on the host's few states nearest the edge, or nearly all on its nearest dozen, and the edge itself holds some. Two filled orbitals that share one such state evenly count as one. The plane waves reach 430 eV, with the PAW files Ce_GW, Ga_d_GW, In_d_GW, O_GW and Zn_GW. The undoped host's Fermi surface for that many carriers comes from fine k-meshes of its primitive cell, in the same method, at 0 K, and gives the rigid bands' values. The unfolded band's shift and slope at one pair of k-points then give the values with the dopant, and those with the same carriers in a uniform background in its place. Those points lie away from the array's Bragg planes, on HSE06's surface for the nearest of 0.5, 1, 2 or 3 carriers in the cell. An ordered array also slows an orbital just by mixing in the host's states that it folds nearby, as a random alloy wouldn't. So the slope is divided by that which the same mixture of up to 14 of the nearest would have in the rigid bands. The Fermi level and the edges keep the array's repulsion between those states, except among nearly level ones, whose mean is taken. The optical mass is ne²/ε₀ωp², with ωp unscreened, so a measured plasma edge lies lower by about √ε∞. It has no enhancement by phonons. None of these functionals has the carriers' dynamical screening, which narrows a real doped crystal's gap, and only the hybrid has part of their exchange. The absorption edge is the lowest vertical transition that the carriers don't block, whether or not it's allowed, with no excitons or band tails. The band that holds no carriers is taken to shift as its edge does. The array folds host states near the conduction edge onto each other, and the dopant's self-consistent potential mixes them. The scattering potential is the root-mean-square matrix element between those that first become nearly level, about 2.69 eV from the edge and 1.12 Å⁻¹ apart, times the cell's volume. Where a second band is nearly level at the same wavevector, the mean includes the element with it too, which may be zero by symmetry. In the Born approximation the rate of scattering between them goes as its square. It isn't a mobility, and says nothing of scattering between other states. It's left out where the dopant mixes them strongly with further levels. Levels are from the doped cell's valence edge, and their ranges are over the k-points that were run. The dopant's own are the states with over a quarter of their weight on it, within the energies that were looked at.", "known_error": "The masses missed our check against measured plasma energies: for 10 pairs of host and dopant, HSE06's median error was 32%, and the meta-GGAs' 19 to 34%. In HSE06, Mo in In₂O₃ got no mass, and counts as a miss. P in Ge was within 1%, Sn in In₂O₃ about 10% too light, C in GaAs 45% too heavy, and Nb in SrTiO₃ 65% too light. Two labs' masses for Al in ZnO themselves differ by a factor of 1.8. The rise of the absorption edge, or of the Fermi level over the valence edge, missed our check: for 10 donors in oxides and GaN, HSE06's was always above the measured one, by a median of 0.24 eV, or 82%, and the meta-GGAs' by 0.23 to 0.29 eV. It had the right order in 39 of the 41 pairs of one lab's samples that differ by over 0.05 eV. The gap's narrowing by carriers missed our check: for Si in β-Ga₂O₃ and Zn in GaAs, HSE06 gave only about 12% of that inferred from measurements, and the meta-GGAs about 5%. Which of a dopant's carriers are bound, and its own levels, weren't checked against measurements, and one dopant in a cell can't be a mixture of charge states. Mo on 6.25% of In₂O₃'s In sites has no free electrons here in HSE06, though measured Mo-doped films have 2 to 5×10²⁰ cm⁻³. In our tests on F in ZnO and Al in Si, a cutoff of 620 eV with finer grids moved the meta-GGAs' change of gap, Fermi level and mass by at most 1%. For Al in 54 atoms of Si, a finer k-mesh moved HSE06's by 3%, 1% and under 1%. The array's shape matters. For 147 dopants in two shapes of cell, scaled to one concentration, r²SCAN's change of gap differed by a median of 0.012 eV (28% of it), and for one in ten by over 0.04 eV, or more than its own size. Between two shapes of cell, for 120 donors and acceptors in r²SCAN, the dopant's effect on the Fermi level differed by a median of 0.006 eV (2% of its depth), and for one in ten by over 0.04 eV (9%). Its effect on the mass differed by under 4% of the mass for nine in ten. ", "HSE06, a screened hybrid": {"k_mesh": "3×3×3, through Γ", "spin": "It was started with a moment, and the array's moments are all parallel. An edge's level is the two spins' mean.", "outcome": "It gives no free carriers.", "moment_bohr_magnetons": {"cell": 1.0, "in_the_dopant's_sphere": 0.93, "in_its_neighbours'": -0.02}, "undoped_gap_eV": 2.996, "gap_change_eV": 0.362, "conduction_edge": {"shift_eV": 0.342, "weight_kept_percent": 88, "on_the_dopant_percent": 1.0, "minority_spin_over_majority_eV": 0.006}, "valence_edge": {"shift_eV": -0.02, "weight_kept_percent": 94, "on_the_dopant_percent": 0.6, "minority_spin_over_majority_eV": 0.002}, "gap_between_the_cell's_filled_and_empty_bands_at_the_k_points_run_eV": 0.275, "conduction_band_at_the_level_that_one_electron_for_each_dopant_would_reach": {"slope_over_the_undoped_band's": 1.02, "at_each_pair_of_k_points": [1.02, 1.03], "with_only_the_seven_nearest_put_down_to_the_array": 1.01, "with_the_array's_own_slowing": 0.96, "weight_kept_percent": 90, "on_the_dopant_percent": 0.9, "mostly_in_its_shell": "f", "on_the_replaced_atom_when_undoped_percent": 5.7}, "scattering_potential_for_electrons_eV_ang3": 15.0, "impurity_bands_in_the_gap": [{"spin": "majority", "mean_eV": 3.07, "range_eV": [3.04, 3.08], "filled_percent": 100, "on_the_dopant_percent": 99, "on_its_neighbours_percent": 0, "can_hold_electrons": 1}], "dopant's_own_levels": [{"shell": "f", "lies": "in the gap", "spin": "majority", "mean_eV": 3.07, "range_eV": [3.04, 3.08], "filled_percent": 100, "on_the_dopant_percent": 99}], "energies_looked_at_eV": [-1.1, 6.9], "notes": ["The cell's own gap is narrower than that between these edges, since other states lie between them."]}, "r²SCAN, a meta-GGA": {"k_mesh": "6×6×6, shifted off Γ", "spin": "It was started with a moment, and the array's moments are all parallel. An edge's level is the two spins' mean.", "outcome": "States that aren't host-like lie at the Fermi level and pin it, so each dopant gives about 0.21 free electrons to the host's conduction band, or 6.4×10²⁰ cm⁻³. That is our estimate of what the band holds once it has one Fermi level with those states, whose own levels are held fixed. The run's coarse k-mesh counts 0.21. It's more sensitive still to the dopant's bonds, which are r²SCAN's in every method. ", "moment_bohr_magnetons": {"cell": 0.79, "in_the_dopant's_sphere": 0.73, "in_its_neighbours'": -0.04}, "undoped_gap_eV": 1.748, "gap_change_eV": 0.3, "conduction_edge": {"shift_eV": 0.301, "weight_kept_percent": 87, "on_the_dopant_percent": 0.8, "minority_spin_over_majority_eV": 0.005}, "valence_edge": {"shift_eV": 0.001, "weight_kept_percent": 98, "on_the_dopant_percent": 0.3, "minority_spin_over_majority_eV": 0.001}, "free_electrons": {"with_the_dopant": {"fermi_level_above_the_conduction_edge_eV": 0.838, "fermi_level_above_the_valence_edge_eV": 2.887, "absorption_edge's_rise_eV": 1.14}, "undoped_with_rigid_bands": {"fermi_level_above_the_conduction_edge_eV": 0.913, "absorption_edge's_rise_eV": 0.915, "optical_mass_in_electron_masses": 0.374, "optical_mass_by_axis": {"across c": 0.373, "along c": 0.376}, "unscreened_plasma_energy_eV": 1.54, "states_at_the_fermi_level_per_eV_cm3": 1.3e+21}}, "conduction_band_at_the_level_that_0.5_electrons_for_each_dopant_would_reach": {"slope_over_the_undoped_band's": 1.01, "with_only_the_seven_nearest_put_down_to_the_array": 0.99, "with_the_array's_own_slowing": 0.94, "weight_kept_percent": 88, "on_the_dopant_percent": 2.9, "mostly_in_its_shell": "f", "on_the_replaced_atom_when_undoped_percent": 6.2}, "dopant's_own_levels": [{"shell": "f", "lies": "in the conduction band", "spin": "majority", "mean_eV": 2.87, "range_eV": [2.82, 2.88], "filled_percent": 79, "on_the_dopant_percent": 98}, {"shell": "f", "lies": "in the conduction band", "spin": "majority", "mean_eV": 4.1, "range_eV": [4.04, 4.14], "filled_percent": 0, "on_the_dopant_percent": 87}, {"shell": "f", "lies": "in the conduction band", "spin": "majority", "mean_eV": 4.39, "range_eV": [4.11, 4.57], "filled_percent": 0, "on_the_dopant_percent": 93}, {"shell": "f", "lies": "in the conduction band", "spin": "minority", "mean_eV": 4.82, "range_eV": [4.57, 5.38], "filled_percent": 0, "on_the_dopant_percent": 91}], "energies_looked_at_eV": [-1.1, 5.5], "notes": ["The sampled k-points lie too far beyond this Fermi surface to give a mass with the dopant."]}, "TASK, a meta-GGA made for band gaps": {"k_mesh": "6×6×6, shifted off Γ", "spin": "It was started with a moment, and the array's moments are all parallel. An edge's level is the two spins' mean.", "outcome": "States that aren't host-like lie at the Fermi level and pin it, so each dopant gives about 0.14 free electrons to the host's conduction band, or 4.3×10²⁰ cm⁻³. That is our estimate of what the band holds once it has one Fermi level with those states, whose own levels are held fixed. The run's coarse k-mesh counts 0.18. It's more sensitive still to the dopant's bonds, which are r²SCAN's in every method. ", "moment_bohr_magnetons": {"cell": 0.81, "in_the_dopant's_sphere": 0.78, "in_its_neighbours'": -0.05}, "undoped_gap_eV": 2.669, "gap_change_eV": 0.282, "conduction_edge": {"shift_eV": 0.28, "weight_kept_percent": 88, "on_the_dopant_percent": 0.7, "minority_spin_over_majority_eV": 0.012}, "valence_edge": {"shift_eV": -0.002, "weight_kept_percent": 98, "on_the_dopant_percent": 0.2, "minority_spin_over_majority_eV": 0.001}, "free_electrons": {"with_the_dopant": {"fermi_level_above_the_conduction_edge_eV": 0.614, "fermi_level_above_the_valence_edge_eV": 3.565, "absorption_edge's_rise_eV": 0.898}, "undoped_with_rigid_bands": {"fermi_level_above_the_conduction_edge_eV": 0.662, "absorption_edge's_rise_eV": 0.664, "optical_mass_in_electron_masses": 0.36, "optical_mass_by_axis": {"across c": 0.358, "along c": 0.366}, "unscreened_plasma_energy_eV": 1.28, "states_at_the_fermi_level_per_eV_cm3": 1.1e+21}}, "conduction_band_at_the_level_that_0.5_electrons_for_each_dopant_would_reach": {"slope_over_the_undoped_band's": 1.0, "with_only_the_seven_nearest_put_down_to_the_array": 0.99, "with_the_array's_own_slowing": 0.94, "weight_kept_percent": 86, "on_the_dopant_percent": 4.3, "mostly_in_its_shell": "f", "on_the_replaced_atom_when_undoped_percent": 5.9}, "dopant's_own_levels": [{"shell": "f", "lies": "in the conduction band", "spin": "majority", "mean_eV": 3.53, "range_eV": [3.49, 3.58], "filled_percent": 81, "on_the_dopant_percent": 97}, {"shell": "f", "lies": "in the conduction band", "spin": "majority", "mean_eV": 4.62, "range_eV": [4.55, 4.64], "filled_percent": 0, "on_the_dopant_percent": 92}, {"shell": "f", "lies": "in the conduction band", "spin": "majority", "mean_eV": 4.76, "range_eV": [4.58, 4.91], "filled_percent": 0, "on_the_dopant_percent": 96}, {"shell": "f", "lies": "in the conduction band", "spin": "minority", "mean_eV": 5.41, "range_eV": [5.18, 5.78], "filled_percent": 0, "on_the_dopant_percent": 94}], "energies_looked_at_eV": [-1.2, 6.5], "notes": ["The sampled k-points lie too far beyond this Fermi surface to give a mass with the dopant."]}, "LAK, a meta-GGA made for gaps and bonding": {"k_mesh": "6×6×6, shifted off Γ", "spin": "It was started with a moment, and the array's moments are all parallel. An edge's level is the two spins' mean.", "outcome": "States that aren't host-like lie at the Fermi level and pin it, so each dopant gives about 0.12 free electrons to the host's conduction band, or 3.7×10²⁰ cm⁻³. That is our estimate of what the band holds once it has one Fermi level with those states, whose own levels are held fixed. The run's coarse k-mesh counts 0.18. It's more sensitive still to the dopant's bonds, which are r²SCAN's in every method. ", "moment_bohr_magnetons": {"cell": 0.82, "in_the_dopant's_sphere": 0.85, "in_its_neighbours'": -0.05}, "undoped_gap_eV": 1.981, "gap_change_eV": 0.319, "conduction_edge": {"shift_eV": 0.318, "weight_kept_percent": 87, "on_the_dopant_percent": 0.7, "minority_spin_over_majority_eV": 0.006}, "valence_edge": {"shift_eV": -0.001, "weight_kept_percent": 98, "on_the_dopant_percent": 0.2, "minority_spin_over_majority_eV": 0.001}, "free_electrons": {"with_the_dopant": {"fermi_level_above_the_conduction_edge_eV": 0.598, "fermi_level_above_the_valence_edge_eV": 2.898, "absorption_edge's_rise_eV": 0.918}, "undoped_with_rigid_bands": {"fermi_level_above_the_conduction_edge_eV": 0.65, "absorption_edge's_rise_eV": 0.652, "optical_mass_in_electron_masses": 0.339, "optical_mass_by_axis": {"across c": 0.339, "along c": 0.34}, "unscreened_plasma_energy_eV": 1.22, "states_at_the_fermi_level_per_eV_cm3": 1e+21}}, "conduction_band_at_the_level_that_0.5_electrons_for_each_dopant_would_reach": {"slope_over_the_undoped_band's": 1.01, "with_only_the_seven_nearest_put_down_to_the_array": 0.99, "with_the_array's_own_slowing": 0.95, "weight_kept_percent": 89, "on_the_dopant_percent": 2.3, "mostly_in_its_shell": "f", "on_the_replaced_atom_when_undoped_percent": 6.1}, "scattering_potential_for_electrons_eV_ang3": 16.0, "dopant's_own_levels": [{"shell": "f", "lies": "in the conduction band", "spin": "majority", "mean_eV": 2.89, "range_eV": [2.86, 2.95], "filled_percent": 82, "on_the_dopant_percent": 97}, {"shell": "f", "lies": "in the conduction band", "spin": "majority", "mean_eV": 4.43, "range_eV": [4.31, 4.48], "filled_percent": 0, "on_the_dopant_percent": 83}, {"shell": "f", "lies": "in the conduction band", "spin": "majority", "mean_eV": 4.81, "range_eV": [4.37, 5.07], "filled_percent": 0, "on_the_dopant_percent": 94}, {"shell": "f", "lies": "in the conduction band", "spin": "minority", "mean_eV": 5.27, "range_eV": [5.04, 5.78], "filled_percent": 0, "on_the_dopant_percent": 90}], "energies_looked_at_eV": [-1.2, 5.8], "notes": ["The sampled k-points lie too far beyond this Fermi surface to give a mass with the dopant."]}, "agreement": "The methods disagree on the number of free carriers. At the undoped lattice the gap widens in HSE06, r²SCAN, TASK and LAK."}, "run_times": ["PBEsol relaxation of a doped cell in VASP, 8 runs (63 atoms): 565 to 2,287 s each on 8 vCPUs (AMD EPYC, Intel Xeon).", "r²SCAN relaxation of a doped cell in VASP, 9 runs (63 atoms): 2,736 to 9,410 s each on 32 vCPUs (AMD EPYC, Intel Xeon).", "r²SCAN relaxation of a doped cell in VASP (28 atoms): 1,562 s on 16 vCPUs (AMD EPYC).", "r²SCAN stress of the doped cell in VASP (28 atoms): 1,960 s on 16 vCPUs (AMD EPYC).", "r²SCAN stress of the undoped cell in VASP (28 atoms): 1,023 s on 16 vCPUs (AMD EPYC).", "r²SCAN bands of the doped cell in VASP (28 atoms): 1,235 s on 16 vCPUs (Intel Xeon).", "r²SCAN bands of the undoped cell in VASP (28 atoms): 723 s on 16 vCPUs (AMD EPYC).", "TASK bands of the doped cell in VASP (28 atoms): 1,033 s on 16 vCPUs (AMD EPYC).", "TASK bands of the undoped cell in VASP (28 atoms): 916 s on 16 vCPUs (AMD EPYC).", "LAK bands of the doped cell in VASP (28 atoms): 1,091 s on 16 vCPUs (Intel Xeon).", "LAK bands of the undoped cell in VASP (28 atoms): 566 s on 16 vCPUs (AMD EPYC).", "HSE06 bands of the doped cell in VASP (28 atoms): 9,458 s on 32 vCPUs (AMD EPYC).", "HSE06 bands of the undoped cell in VASP (28 atoms): 2,366 s on 32 vCPUs (AMD EPYC)."]}